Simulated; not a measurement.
{"formula": "Cs2TiCl2F4", "space_group": "C2/m", "property": "electric field gradients and quadrupole couplings", "method": {"name": "r²SCAN+rVV10", "program": "dft", "known_error": "In our tests on 74 crystals, 83 quadrupole couplings of various elements lay typically 10% from the measured ones, and within 25% four times in five, though small ones can be far off."}, "notes": ["The gradients are for atoms at rest. Vzz is the tensor's principal value of largest size. A coupling is the size of eQVzz/h, for the isotope's tabulated quadrupole moment Q (Stone, IAEA, INDC(NDS)-0833, 2021).", "The remaining notes are on the crystal's structure and ground state.", "The gap of a halide in r²SCAN+rVV10 is typically 25 to 35% too narrow, by our tests."], "structure": {"cell": {"a": 10.789, "b": 6.77, "c": 5.603, "beta": 87.58}, "sites": [["Cs", "4i", 0.3501, 0, 0.7565], ["Ti", "2a", 0, 0, 0], ["Cl", "4i", 0.1594, 0, 0.2813], ["F", "8j", 0.0846, 0.1977, 0.83]], "relaxed_in": "r²SCAN+rVV10", "starting_structure": "a calculated one from the Alexandria database"}, "values": {"sites": {"Cs": {"Vzz_1e21_V_per_m2": -6.72, "asymmetry": 0.75, "isotope": "133Cs", "quadrupole_coupling_size_MHz": 0.557, "highest_NQR_line_MHz": 0.112}, "Ti": {"Vzz_1e21_V_per_m2": 8.82, "asymmetry": 0.19, "isotope": "49Ti", "quadrupole_coupling_size_MHz": 52.7, "highest_NQR_line_MHz": 11.2}, "Cl": {"Vzz_1e21_V_per_m2": 8.84, "asymmetry": 0.09, "Vzz_axis": "towards a neighbouring Ti", "isotope": "35Cl", "quadrupole_coupling_size_MHz": 17.5, "highest_NQR_line_MHz": 8.74}, "F": {"Vzz_1e21_V_per_m2": 3.77, "asymmetry": 0.5}}}, "ground_state": {"method": "r²SCAN+rVV10", "program": "dft", "energy_above_hull_meV_per_atom": 42, "magnetic_order": "none"}, "notes_on_the_results": {"notes": ["By Löwdin's projections, Cl's p orbital along the axis of Vzz holds 1.71 electrons, and the two across it 1.84 each on average. These counts move charge from anions to cations, so they compare only between sites with like neighbours, and to about 0.03 electron. In our tests an imbalance of under 0.2 electron followed the gradient poorly."]}, "run_times": {"this_property": ["r²SCAN+rVV10 single point with electric field gradients (9 atoms, 192 k-points): 16 s on 4 vCPUs (Intel Xeon).", "r²SCAN+rVV10 single point (9 atoms, 192 k-points): 20 s on 4 vCPUs (Intel Xeon).", "Together these used 2.4 vCPU-minutes."]}}